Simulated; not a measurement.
{"formula": "CoBO3", "space_group": "R-3c", "property": "point defect", "of": {"defect": "Ge on B's site"}, "method": {"name": "HSE06 supercell at one k-point, with the atoms held where r²SCAN left them after a search in PBEsol, and corrected for its size", "program": "VASP 6.6.1, with our DFT code for the band gap and the permittivities, and pydefect 0.10.1 for the correction"}, "notes": ["Charges from +1 to −1 were calculated, in a supercell of 110 atoms whose images lie 9.5 Å apart. There, at one mean-value k-point, away from Γ, VASP relaxed eight defect structures with PBEsol, and then, with r²SCAN, the best at each charge that the defect held. A relaxation stops, often at its first step in the second functional, once it is predicted to gain under 4 meV more in the first or 8 meV in the second, and that gain is counted. One that runs out of steps may have up to 50 meV left. The size correction (after Kumagai and Oba) uses a static permittivity of 8.8.", "Each charge's spin was chosen at a k-point that splits degenerate levels, and in PBEsol unless another came close there, so a higher one may be the true one. Only the nearest neighbours are listed, so longer bonds may be left out. The host's Co may turn high-spin beside a defect, which wasn't sought, so lower states may have been missed.", "HSE06 may make the gap of a non-magnetic compound of Co far too wide, as it does pyrite's by over 1 eV, so levels may lie nearer one edge or both than is given.", "The remaining notes are on the crystal's structure and ground state.", "The gap in r²SCAN is typically 20 to 30% too narrow, by our tests."], "caution": "Some of these results are doubtful; see the notes after them.", "structure": {"cell": {"a": 4.448, "c": 13.652}, "sites": [["Co", "6b", 0, 0, 0], ["B", "6a", 0, 0, 0.25], ["O", "18e", 0.3086, 0, 0.25]], "relaxed_in": "r²SCAN", "starting_structure": "a calculated one from the Open Quantum Materials Database"}, "values": {"host_band_gap_eV": 3.27, "stable_charges": [1, 0], "transition_levels": [{"charges": "+1/0", "above_valence_band_eV": 0.86, "below_conduction_band_eV": 2.4}]}, "ground_state": {"method": "r²SCAN", "program": "our DFT code", "energy_above_hull_meV_per_atom": 42, "magnetic_order": "none"}, "notes_on_the_results": {"notes": ["VASP then ran HSE06 on two of the defect's structures and on the perfect cell, with the atoms held. Those are the states that were stable in r²SCAN or might become so, and the hybrid hasn't tested any other charge. The valence-band top is the perfect cell's highest level, moved by r²SCAN's step from its k-point to the true top, and the gap of 3.3 eV is HSE06's by our DFT code.", "As the Fermi level rises through the gap, the defect's charge goes from +1 to 0. (+1/0) lies 0.86 eV above the valence-band top and 2.40 eV below the conduction-band bottom. No negative state was found to be stable in the gap.", "Counting from the valence-band top, the study from r²SCAN's energies, in the same gap, has (+1/0) at 1.56 eV.", "At a charge of +1, it has 6 O at 1.76 to 2.04 Å, where B had 3 O at 1.37 Å, and lies 0.7 Å off the site. At a charge of 0, with three unpaired electrons and 91% of the atoms' spin on one Co, it has 6 O at 1.77 to 2.00 Å, where B had 3 O at 1.37 Å, and lies 0.7 Å off the site.", "At a charge of −1 the extra electrons spread widely from each of the search's usual starting structures that settled in PBEsol, whose conduction band lies too low. So two distorted starting structures were relaxed again at a k-point where that band lies 0.09 eV higher. None gave a settled structure with those electrons localised in the gap. A DX centre isn't ruled out."], "on_the_method": {"known_error": "Twenty donors' levels were 0.13 eV from measured ones on average, but the eight deeper than 0.1 eV were 0.3 off and the worst 1.2."}}, "run_times": {"this_property": ["Our DFT code, r²SCAN single point (10 atoms, 100 k-points): 5 s on 4 vCPUs (Intel Xeon).", "Our DFT code, HSE06 single point with band energies (10 atoms, 200 k-points, bands at 2 k-points): 50 s on 16 vCPUs (Intel Xeon).", "Our DFT code, r²SCAN single point with band energies (10 atoms, 245 k-points, bands at 4 k-points): 5 s on 4 vCPUs (Intel Xeon).", "Our DFT code, r²SCAN DFPT Γ-point phonons, permittivity and Born charges with their ground state (10 atoms, 320 k-points, further k-points of its own for the field's response): 26 s on 16 vCPUs (Intel Xeon).", "pydefect, finite-size charge corrections, 7 runs: 2 to 3 s each on 4 vCPUs, summing to 17 s.", "Its runs, timed or not, include those on the perfect crystal, and the semilocal search for the defect's structures."]}}